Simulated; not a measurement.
{"film": "Mo", "face": "Mo(110)", "precursor": "Mo(CO)6", "co_reactants": ["H2O"], "about": "A calculated cycle of thermal atomic layer deposition (ALD), in growth on one face of the film itself, so it says nothing of nucleation on another material. Its values are calculated, and use a measurement only where they say so. The precursor and the process may never have been tried, and volatility wasn't calculated. * marks an adsorbed species, (g) a gas and (s) a solid. Formulas show which atoms are joined, and no multiple bonds.", "caveat": "In rev-vdW-DF2's tests of this slab with Cl, CO and an adatom, a finer k-mesh than the energies' moved an energy of adsorption by up to 0.03 eV (1.5%), a wider cell (where the site was the same) by 0.02 eV (0.8%), and more held layers by 0.02 eV (0.9%), where the percentages are of those energies' mean size.", "series": ["Thermal ALD on Mo(110) with H2O, in which the metal's precursor changes", "Thermal ALD on Mo(110) from Mo(CO)6, in which the co-reactant changes", "Thermal ALD from Mo(CO)6 and H2O, in which the film or its face changes"], "conditions": "Mo(CO)6 at 10 Pa for 2 s, then H2O at 100 Pa for 10 s, each followed by 5 s in vacuum.", "method": {"slab": "The slab was cut from the crystal at rev-vdW-DF2's lattice (a = 3.149 Å), and is 6.7 Å thick, with its lowest 50% of atoms held.", "dft": "Plane-wave PAW DFT in our DFT code. Each adsorbed fragment and each step was calculated alone on a slab about 11 to 14 Å wide. Learned potentials proposed poses and paths, and rev-vdW-DF2 gave the structures and the adsorbates' harmonic vibrations. r²SCAN+rVV10, optB88-vdW and RPBE are single points on those. optB88-vdW is close kin to rev-vdW-DF2, so their agreement shows little. RPBE has no dispersion, and can leave a molecule unbound on those structures, which acts as a false barrier to its landing, so its kinetics means little for bulky precursors.", "network": "The steps were listed by rule: the loss of each ligand, the scissions of small fragments, chosen transfers of H and of ligands, and the ways to volatile products. A step outside that list may be faster. A metal complex or silane that any of our cycles doses is taken only in the pose in which it lands, even where a step makes it on the face. Some have a form that is lower by 0.2 to about 2 eV, so such a step can be far too slow. No step here joins C* to C2*, which can matter. ", "rates": "Harmonic transition-state theory, on the adsorbates' own modes less a saddle's lowest, with those under 50 cm⁻¹ raised to that, and ideal gases with their full entropy. There's no tunnelling, and equivalent paths count once. Diffusion and a molecule's landing in its adsorbed state are assumed to have no barrier. An atom joins or leaves a solid, with no barrier, as a bare adatom. On a flat face a lone one usually lies well above the solid, so the last ligand may leave more easily at a real step or island. A metal atom can also do so with one of the face's O, as at a kink, and in a further run with one halogen. Either can give etching, which may or may not be real. Where DFT's layers of a compound film's own elements, or of Al or Zn, gather into islands, atoms also pass straight between those and the solids, which can speed etching as well as growth, though a step's values are a lone adatom's. Other atoms first have to leave theirs.", "simulation": "Our own mean-field rate equations, with 15 sites a nm² and nothing fitted to measurements, ran from the clean face for up to 100 cycles. Residues can go on building up for thousands, so even a growth that isn't marked as still changing may later fall, or stop. By-products never return, one with a metal, Si or B but no C or H leaves no faster than its vapour pressure in that functional allows (where it isn't also a reactant, and the calculated solids and 100 Pa of O2 can make it up; RPBE's is often many powers of ten above the others', and can give false etching), and the face keeps its structure. In a cycle, residues stay on top and block the face, and a solid that their chemical potentials favour is only noted. The precursor was also run by itself, on the steps that all its cycles on this face share, and once more with its metal's carbides, nitrides, oxides and phosphides free to grow and one atomic layer of the film within reach. Any carbon of its own can also become graphite, with no barrier, in a third such run, and in no other. In those three its own O, and its N except on a nitride, are crowded as its other fragments are. No other solid has a surface of its own, so the model can miss the growth of an oxide that ends a real window. The cycles ended sooner only where they repeated exactly, or were very slow to integrate. Any others are marked as still changing if their deposit varied by over 5% plus 0.005 atoms a nm² in the last 30, unless they swing. A swing's mean can depend on the time steps. Bare foreign adatoms that are under 1e-20 a site name no solid, unless the face also holds islands of them, or bare carbon chains.", "crowding": "A fragment's binding weakens as in DFT's layers of it, or of one with the same two or more atoms other than H, and steeply beyond the densest, which a small cell can make too sharp for a large ligand. Any other, and NH3, is raised by the layer's spreading pressure times its van der Waals footprint, and if it's volatile by at most its binding. Any attraction in DFT's layers is left out, unless single atoms gather into islands. A gas with a calculated vapour pressure counts as volatile above 1e-4 Pa, a sharp switch that can itself start or stop the growth. Only this cycle's own layers lend their curves, so another cycle on this face may crowd the same fragment differently. A molecule that may lie on top of the layer takes almost no room, so one that evaporates slowly can pile up past a layer. A metal complex's saddle is raised as its reactants are, and any other by the mean of its two sides. There are no hydrogen bonds between unlike species, so NH3 and H2O are hindered too much. In 5678 of our rev-vdW-DF2 calculations of a fragment or a saddle in a layer of another, made after this rule was chosen, the mean rise was 0.52 eV, and 0.80 eV by this rule, whose mean error was 0.50 eV (77% of the rises' mean size). 40% of those layers were of O, CO, Cl or F, and 75% on pure metals. A full layer can jam, since a step's products need their whole size in it, which can give a false lack of growth. Growth can be very sensitive to those sizes: making one residue 7% smaller cut one cycle's a hundredfold, and giving fragments that differ only in H their own sizes, in place of one, moved some onsets by over 200 K, in several functionals alike. The model also assumes that H crowds only H, that bare metal atoms crowd only each other, that a co-reactant's own O, N, halogen, Si, B, Al or Zn species crowd only each other (but for O beside a halide or oxide precursor), and that all the rest crowd each other. In DFT's layers those groups do crowd each other. The assumption stands in for a real layer's defects and for reactions on top of it, so the groups' amounts can add up to more than a real face holds. One further run has a single group."}, "checks_against_measurements": ["This model missed our pass mark against published processes (70% of each outcome right, and temperatures within 50 K, better than guessing their median and 75% in order). So did an earlier version, whose cases guided its changes. It ran at its own doses, on flat faces, and is fitted to no case, but wasn't built blind to any. Growth counted, self-limited or not, at any temperature that the paper tried, unless one foreign solid stayed favoured. The figures are rev-vdW-DF2's. Its new cases are too few for a pass. Of 6 processes that grew the metal, it grew it in 3, but all of those are just old cases with one more dose. In 6 that grew an oxide or a nitride, it grew no metal, but nothing else either. For 7 precursors, its temperatures of decomposition were a mean 219 K from the published ones (42% of the absolute temperature; +162 K with its sign), or 120 K (23%; +40 K) if their carbon can become graphite, against 85 K for guessing their median. Many of the published ones are only upper bounds, and one is disputed. On the old cases, which are no test of the changes, it grew the metal in 19 of the 24 that did (RPBE in 4, and rev-vdW-DF2 in 2 if every adsorbate crowds every other), and wrongly in 3 of the 11 that didn't. It was off by 78 K (16%; +58 K) in 18 lowest reported temperatures of growth, against 47 K for guessing, and by 267 K (50%; +255 K) in 8 of decomposition, or 126 K (24%; +37 K) with graphite, against 86 K. Temperatures outside 50 to 650 °C count as those ends, and without graphite 9 of the 15 precursors didn't decompose below 650 °C. Most of the processes that grew the metal burn the ligands of Ru, Rh or Ir, and none confirms the model's growth from a chloride, or of a silicide or an aluminide.", "Against the tabulated enthalpies of 26 whole reactions of 12 precursors (halides, carbonyls and RuO₄), for each molecule of precursor, the mean absolute error was 1.57 eV (47% of the mean size) in rev-vdW-DF2, 1.59 (47%) in r²SCAN+rVV10, 1.94 (57%) in optB88-vdW and 1.76 (52%) in RPBE. Every one was too far uphill in every method, so the methods' spread doesn't show this error. VASP repeated three of them in all but RPBE, and was a further 0.05 to 0.36 eV uphill (2% to 13% of the error). In rev-vdW-DF2, 93 differences between them of over 0.3 eV (5.1 on average) were 15% off, and 95% had the right sign. So rev-vdW-DF2 missed our pass mark (0.5 eV and 15%). For 3 that burn two precursors' ligands, the mean absolute error was 5.53 eV (8.9% of the mean size) in rev-vdW-DF2, 4.46 (7.1%) in r²SCAN+rVV10, 5.67 (9.1%) in optB88-vdW and 4.88 (7.8%) in RPBE. So rev-vdW-DF2 missed our pass mark (the same).", "Against 15 barriers of small molecules on Ru, Rh, Ir and NiAl, derived from measurements (three are those of functionals that match molecular beams, one of them RPBE), the mean absolute error was 0.41 eV (46% of the mean size) in rev-vdW-DF2, 0.50 (55%) in r²SCAN+rVV10, 0.35 (39%) in optB88-vdW and 0.16 (18%) in RPBE. On average rev-vdW-DF2 put the 7 from the gas 0.56 eV (77%) too low, the 5 splittings on the surface 0.29 eV (31%) too low and the 3 recombinations 0.28 eV (22%) too high. In rev-vdW-DF2, 29 differences between them of over 0.2 eV (0.87 on average) were 58% off, and 86% had the right sign. So rev-vdW-DF2 missed our pass mark (0.2 eV and 25%, with differences under 50% off and 85% right in sign). RPBE met it. Trends between faces are barely tested. No measured case had a halogen, a precursor or a large ligand, or was on Mo or a silicide.", "Against 9 binding energies of H, O and small molecules on Ru, Rh and Ir, derived from measurements, the mean absolute error was 0.33 eV (29% of the mean size) in rev-vdW-DF2, 0.49 (43%) in r²SCAN+rVV10, 0.33 (29%) in optB88-vdW and 0.29 (25%) in RPBE. In rev-vdW-DF2, all of them were too strong. RPBE's error is mostly that of NH₃ and two alkanes, which it binds too weakly or not at all. In rev-vdW-DF2, 7 differences between them of over 0.2 eV (0.61 on average) were 25% off, and 100% had the right sign. So rev-vdW-DF2 missed our pass mark (0.2 eV and 25%, with differences under 50% off and 85% right in sign). Trends between faces are barely tested. No measured case had a halogen, a precursor or a large ligand, or was on Mo or a compound."], "this_network": {"fragments": 39, "steps": {"with a saddle": 58, "with an estimated top": 2}, "layers": 10}, "how_steps_are_given": "Each functional's list is the reaction energy and the barrier (electronic, in eV), and log10 of the rate constant per second at 200, 300 and 400 °C. All are for the bare face, and count from reactants that lie apart, so crowding changes them. A rate is the constant times each reactant's coverage, and a landing's is for one site at its dose's pressure. The bonds and the prefactor are rev-vdW-DF2's, and the prefactor goes with the electronic barrier at 300 °C. The lists of fastest steps rank only scissions, chosen transfers and desorption, and not additions or most other reverse steps, which may be faster.", "cycle": {"simulation": "rev-vdW-DF2's at 125 °C", "outcome": "unlimited growth, with solid C favoured", "its last cycle's balance for each Mo atom, to two figures, without traces but with side reactions, which an endless supply of gas can make huge": "Mo(CO)6(g) → Mo(s) + 6 CO(g)", "route": "One closed route along that cycle's net flows, for one unit of Mo. Others run beside it, so its net reaction needn't be the balance. On balance this route takes up no H2O.", "net": {"reaction": "Mo(CO)6(g) → Mo(s) + 6 CO(g)", "electronic energy, and free energy at 200, 300 and 400 °C with each gas at 1 bar, in eV": {"rev-vdW-DF2": [5.08, 1.32, 0.61, -0.1], "r²SCAN+rVV10": [5.26, 1.5, 0.79, 0.09], "optB88-vdW": [5.06, 1.31, 0.59, -0.11], "RPBE": [4.55, 0.79, 0.07, -0.63]}, "agreement": "The functionals agree on the sign at 300 °C, where they differ by up to 0.72 eV, or 140% of its mean size.", "by_other_methods": {"about": "Enthalpy at 298 K, partly from measurement. The gases and the solid's free atoms are in each method, in Gaussians, with rev-vdW-DF2's vibrations. The atoms condense by their elements' measured enthalpies of sublimation (CRC Handbook, 2000), and a compound forms from its elements in rev-vdW-DF2. It has no spin–orbit coupling, whose lowering of a heavy atom would put deposition further downhill. No rate or simulation uses it. Against the tabulated enthalpies of 12 reductions of gaseous halides and oxides by H₂, the mean absolute error was 0.46 eV (20% of the mean size) in ωB97M-V, 0.55 (23%) in ωB97M(2) and 0.35 (15%) in CCSD(T). So ωB97M-V missed our pass mark (0.5 eV and 15%). On the 26 reactions by which the slabs' methods were checked, the mean absolute error was 0.72 eV (21% of the mean size) in ωB97M-V, 0.85 (25%) in ωB97M(2) and 0.32 (9.4%) in CCSD(T). On the 3 that burn ligands, the mean absolute error was 1.68 eV (2.7% of the mean size) in ωB97M-V, 1.68 (2.7%) in ωB97M(2) and 0.32 (2.1%) in CCSD(T) (on the 1 that gave a value). No scored case had Rh or Ir.", "enthalpy_at_25_°C_eV": {"CCSD(T)": 2.57, "ωB97M-V": 2.15, "ωB97M(2)": 3.05}}}, "doses": [{"dose": "Mo(CO)6", "sum": "Mo(CO)6(g) → Mo(s) + 6 CO(g)", "steps": [{"step": "Mo(CO)6(g) → Mo(CO)6*", "rev-vdW-DF2": [-4.69, 0.0, 3.7, 3.7, 3.6], "r²SCAN+rVV10": [-5.26, 0.0, 3.7, 3.7, 3.6], "optB88-vdW": [-4.4, 0.0, 3.7, 3.7, 3.6], "RPBE": [-2.05, 0.0, 3.7, 3.7, 3.6]}, {"step": "Mo(CO)6* → Mo(CO)5* + CO*", "rev-vdW-DF2": [-1.43, 0.08, 11.8, 12.0, 12.1], "r²SCAN+rVV10": [-1.57, 0.11, 11.6, 11.8, 11.9], "optB88-vdW": [-1.34, 0.03, 12.4, 12.5, 12.5], "RPBE": [-1.26, 0.0, 13.0, 13.1, 13.1], "bonds_at_the_saddle": "Mo–C 2.73 Å", "log10_prefactor": 12.7}, {"step": "Mo(CO)5* → Mo(CO)4* + CO*", "rev-vdW-DF2": [-0.79, 0.39, 8.1, 8.9, 9.4], "r²SCAN+rVV10": [-1.03, 0.36, 8.5, 9.2, 9.7], "optB88-vdW": [-0.76, 0.36, 8.4, 9.1, 9.6], "RPBE": [-0.68, 0.33, 8.8, 9.5, 9.9], "bonds_at_the_saddle": "Mo–C 3.11 Å", "log10_prefactor": 12.3}, {"step": "Mo(CO)4* → Mo(CO)3* + CO*", "rev-vdW-DF2": [0.22, 0.37, 8.9, 9.6, 10.1], "r²SCAN+rVV10": [0.22, 0.4, 8.6, 9.3, 9.9], "optB88-vdW": [0.22, 0.32, 9.4, 10.0, 10.5], "RPBE": [0.12, 0.19, 10.8, 11.2, 11.4], "bonds_at_the_saddle": "Mo–C 3.47 Å", "log10_prefactor": 12.9}, {"step": "Mo(CO)3* → Mo(CO)2* + CO*", "rev-vdW-DF2": [0.35, 0.42, 8.8, 9.6, 10.2], "r²SCAN+rVV10": [0.37, 0.45, 8.4, 9.3, 9.9], "optB88-vdW": [0.32, 0.38, 9.2, 9.9, 10.4], "RPBE": [0.21, 0.29, 10.2, 10.7, 11.1], "bonds_at_the_saddle": "Mo–C 2.82 Å", "log10_prefactor": 13.3}, {"step": "Mo(CO)2* → Mo(CO)* + CO*", "rev-vdW-DF2": [0.5, 0.5, 8.6, 9.3, 9.9], "r²SCAN+rVV10": [0.55, 0.55, 8.2, 9.3, 9.9], "optB88-vdW": [0.44, 0.44, 9.0, 9.7, 10.2], "RPBE": [0.39, 0.39, 8.8, 9.6, 10.1], "bonds_at_the_saddle": "Mo–C 3.05 Å", "log10_prefactor": 13.7}, {"step": "Mo(CO)* → Mo* + CO*", "rev-vdW-DF2": [0.2, 0.2, 11.1, 11.5, 11.8], "r²SCAN+rVV10": [0.17, 0.2, 10.9, 11.4, 11.7], "optB88-vdW": [0.16, 0.16, 11.9, 12.1, 12.3], "RPBE": [0.12, 0.12, 12.6, 12.9, 13.1], "bonds_at_the_saddle": "Mo–C 2.77 Å", "log10_prefactor": 13.3}, {"step": "CO* → CO(g)", "times": "6", "rev-vdW-DF2": [1.97, 1.97, -4.7, -1.1, 1.4], "r²SCAN+rVV10": [2.17, 2.17, -6.7, -2.8, -0.1], "optB88-vdW": [1.91, 1.91, -4.0, -0.5, 1.8], "RPBE": [1.45, 1.45, 0.9, 3.5, 5.3], "log10_prefactor": 16.2}, {"step": "Mo* → Mo(s)", "reaction_energy_eV": {"rev-vdW-DF2": -1.12, "r²SCAN+rVV10": -1.18, "optB88-vdW": -1.03, "RPBE": -0.99}}]}]}, "competing_reactions": {"fastest_steps_of_each_reactant_and_ligand": {"Mo(CO)6*": [{"step": "Mo(CO)6* → Mo(CO)5* + CO*", "values": "as above"}, {"step": "Mo(CO)6* → Mo(CO)6(g)", "rev-vdW-DF2": [4.69, 4.69, -30.9, -22.1, -16.0], "r²SCAN+rVV10": [5.26, 5.26, -37.0, -27.2, -20.3], "optB88-vdW": [4.4, 4.4, -27.9, -19.6, -13.8], "RPBE": [2.05, 2.05, -2.9, 1.0, 3.8], "log10_prefactor": 19.1}], "H2O*": [{"step": "H2O* + O* → 2 OH*", "rev-vdW-DF2": [-0.32, 0.23, 10.3, 10.5, 10.6], "r²SCAN+rVV10": [-0.41, 0.2, 10.6, 10.8, 10.9], "optB88-vdW": [-0.34, 0.25, 10.1, 10.3, 10.5], "RPBE": [-0.06, 0.45, 7.9, 8.5, 9.0], "bonds_at_the_saddle": "O–H 1.19 Å, H–O 1.23 Å", "log10_prefactor": 12.5}, {"step": "H2O* → OH* + H*", "rev-vdW-DF2": [-1.43, 0.37, 9.9, 10.3, 10.5], "r²SCAN+rVV10": [-1.58, 0.37, 9.9, 10.3, 10.5], "optB88-vdW": [-1.45, 0.4, 9.5, 10.0, 10.3], "RPBE": [-1.17, 0.54, 8.1, 8.8, 9.3], "bonds_at_the_saddle": "O–H 1.19 Å", "log10_prefactor": 13.5}, {"step": "H2O* → H2O(g)", "rev-vdW-DF2": [0.68, 0.68, 8.4, 9.4, 10.2], "r²SCAN+rVV10": [0.79, 0.79, 7.2, 8.5, 9.3], "optB88-vdW": [0.69, 0.69, 8.3, 9.4, 10.1], "RPBE": [0.29, 0.29, 12.5, 12.9, 13.1], "log10_prefactor": 15.4}], "CO*": [{"step": "CO* → C* + O*", "rev-vdW-DF2": [-1.73, 0.83, 3.9, 5.4, 6.4], "r²SCAN+rVV10": [-1.88, 0.9, 3.1, 4.7, 5.8], "optB88-vdW": [-1.71, 0.82, 4.0, 5.4, 6.4], "RPBE": [-1.4, 1.03, 1.8, 3.6, 4.9], "bonds_at_the_saddle": "C–O 1.88 Å", "log10_prefactor": 12.7}, {"step": "CO* → CO(g)", "values": "as above"}]}, "the_precursor_alone": {"about": "One dose and purge of the precursor on the clean face at 400 °C, in rev-vdW-DF2's simulation.", "gases_given_off_less_taken_up_per_nm2": {"CO(g)": 100000, "Mo(CO)6(g)": -17000, "CO2(g)": 0.017}, "left_on_each_nm2": {"O*": 7.1, "C2*": 3.3, "C*": 0.6}, "one_of_its_routes": "Mo(CO)6(g) → Mo(s) + 6 CO(g)", "steps": [{"step": "Mo(CO)6(g) → Mo(CO)6*", "values": "as above"}, {"step": "Mo(CO)6* → Mo(CO)5* + CO*", "values": "as above"}, {"step": "Mo(CO)5* → Mo(CO)4* + CO*", "values": "as above"}, {"step": "Mo(CO)4* → Mo(CO)3* + CO*", "values": "as above"}, {"step": "Mo(CO)3* → Mo(CO)2* + CO*", "values": "as above"}, {"step": "Mo(CO)2* → Mo(CO)* + CO*", "values": "as above"}, {"step": "Mo(CO)* → Mo* + CO*", "values": "as above"}, {"step": "CO* → CO(g)", "times": "6", "values": "as above"}, {"step": "Mo* → Mo(s)", "values": "as above"}]}, "by_thermodynamics": {"about": "Each reactant's most favourable overall reaction by itself or with the film, whatever its rate, among the calculated solids and this network's gases, by rev-vdW-DF2's free energy at 300 °C.", "Mo(CO)6": {"reaction": "14 Mo(s) + Mo(CO)6(g) → 6 Mo2C(s) + 3 MoO2(s)", "electronic energy, and free energy at 200, 300 and 400 °C with each gas at 1 bar, in eV": {"rev-vdW-DF2": [-12.88, -11.18, -10.78, -10.4], "r²SCAN+rVV10": [-13.41, -11.72, -11.31, -10.93], "optB88-vdW": [-13.02, -11.33, -10.93, -10.54], "RPBE": [-7.84, -6.15, -5.75, -5.36]}, "agreement": "The functionals agree on the sign at 300 °C, where they differ by up to 5.56 eV, or 57% of its mean size."}, "H2O": {"reaction": "1/2 Mo(s) + H2O(g) → 1/2 MoO2(s) + H2(g)", "electronic energy, and free energy at 200, 300 and 400 °C with each gas at 1 bar, in eV": {"rev-vdW-DF2": [-0.71, -0.67, -0.63, -0.59], "r²SCAN+rVV10": [-0.76, -0.72, -0.67, -0.63], "optB88-vdW": [-0.9, -0.86, -0.81, -0.77], "RPBE": [-0.23, -0.19, -0.15, -0.11]}, "agreement": "The functionals agree on the sign at 300 °C, where they differ by up to 0.66 eV, or 117% of its mean size."}}, "decomposition_in_the_gas": {"method": "Single points in Gaussian bases in our DFT code, on PBE0-D3(BJ) structures, for the single steps that a search with the learned potential OrbMol-v2 found likeliest. Saddles have transition-state theory's rates, and bonds that break without one a ceiling, from rejoining at every collision. The rates are for 10 Pa of the vapour in 100 Pa of N2, and are forward ones alone, so less is lost where the products rejoin. Surfaces, chains and routes of several steps aren't counted, and can be far faster. Against 5 measured rates of silanes' and aluminium alkyls' eliminations at high pressure, the rates were off by a mean factor of 18.1 in ωB97M-V, 19.8 in PBE0-D3(BJ) and 86.0 in r²SCAN-D4. As free-energy barriers, in ωB97M-V, 8 differences between them of over 0.2 eV (0.68 on average) were 29% off, and 100% had the right sign. So ωB97M-V missed our pass mark (tenfold, with differences under 50% off and 85% right in sign). No transition metal's rate was checked, nor the slowing at low pressure. These rates aren't in the simulation.", "Mo(CO)6": {"fastest_at_400_°C": "Mo(CO)6 → Mo(CO)5 + CO", "log10 of a ceiling on the calculated channels' forward rate per second at 200, 300 and 400 °C": {"ωB97M-V": [1.6, 4.4, 5.6], "PBE0-D3(BJ)": [0.0, 3.2, 5.1], "r²SCAN-D4": [0.0, 3.2, 5.1], "ωB97M(2)": [0.3, 3.5, 5.2], "CCSD(T)": [1.2, 4.1, 5.5]}}, "H2O": {"fastest_at_400_°C": "H2O → OH + H", "log10 of a ceiling on the calculated channels' forward rate per second at 200, 300 and 400 °C": {"ωB97M-V": [-45.4, -36.0, -29.4], "PBE0-D3(BJ)": [-44.1, -35.0, -28.5], "r²SCAN-D4": [-44.1, -34.9, -28.5], "ωB97M(2)": [-45.7, -36.3, -29.6], "CCSD(T)": [-45.7, -36.3, -29.6]}}}}, "simulated_growth": {"about": "Simulated every 25 °C. Growth is the metal's atoms a nm² in the last cycle, and counts from 0.15. It's unlimited, as in chemical vapour deposition, if it's over 30 or if a dose of the precursor by itself still deposits over a quarter as much after 200 to 1,900 s of it, on the shared steps, which lack any traps or routes that this cycle's add. That deposit may then still be changing, by tenfold or more. What one reactant deposits otherwise is named at about that share, and etching is a net loss of the metal. Such rates assume an endless supply of gas. Self-limited growth needn't be saturated, since the cycle may clear the residues that stop a reactant by itself. A window is where growth is self-limited, the metal's share of the deposit is within 9 at.% of the film's, the precursor doesn't go on depositing with its residues, and no foreign solid is named. One is named only if it's favoured at the end of every dose (in unlimited growth, of the precursor's), among the elements and the incomplete set of compounds, nearly all binary, that were calculated. The face also has to hold over one atom a nm² of each of its foreign elements, even if only in whole ligands, so a solid may be favoured within a window too. Of several, the one that gains most for each of its atoms is named, though another may be more stable. All four functionals put every checked deposition from a halide, a carbonyl or RuO4 too far uphill, by about half of its enthalpy's mean size, so a lack of growth, or etching, may be false even where they agree.", "doubt": "The precursor's carbon has no sink in the model's main runs, so any that stays shuts the face, and limits the growth by assumption. A lack of deposition by the precursor alone, or a window's upper end, is therefore no sign that it's stable. In the other limit, if its carbon can also become graphite with no barrier, which may be too easy, the precursor alone first goes on depositing at 125 °C in rev-vdW-DF2. Only bare C atoms and chains become graphite, so any other fragments can jam the face, and delay that by over 100 K. Near or below the simulated amounts of O*, DFT's layers rebuild the face or react, so their saturation is unsure, and a real face may go on reacting.", "rev-vdW-DF2": {"°C": [100, 150, 200, 250, 300, 350, 400], "Mo in a cycle": [0.054, 1.8, 50, 960, 11000, 68000, 120000], "Mo from the precursor alone, with no sink for its carbon": [0.036, 1.8, 47, 840, 240, 1100, 2200], "the same if its residues can form solids": [0.04, 1.9, 55, 1000, 10000, 270, 140], "Mo from the precursor alone, if its residues can form solids, and its carbon graphite, with no barrier": [0.04, 1.9, 55, 1000, 10000, 270, 140], "C left in broken ligands by its first dose": [0, 0.16, 3.0, 4.6, 4.6, 4.5, 7.1], "at_100_°C_where_the_cycles_give_no_growth": {"left_on_each_nm2": {"O*": 14, "H*": 5.7, "Mo(CO)4*": 2.2, "C*": 0.14}, "most_limiting_step": "CO* → CO(g), in the dose and purge of Mo(CO)6. Its barrier on the bare face is 1.97 eV. Made ten times faster both ways, it raises the growth a few cycles later from 0.054 to 0.22, the most of 5 tried that pile up no residue. Over the last 20 of 200 more cycles the mean growth is 0.22 with that haste, and 0.054 without."}}, "r²SCAN+rVV10": {"°C": [100, 150, 200, 250, 300, 350, 400], "Mo in a cycle": [0, 0.18, 4.5, 85, 1200, 11000, 57000], "Mo from the precursor alone, with no sink for its carbon": [0, 0.18, 5.0, 79, 850, 210, 1100], "the same if its residues can form solids": [0, 0.18, 5.0, 94, 1300, 9800, 1600], "Mo from the precursor alone, if its residues can form solids, and its carbon graphite, with no barrier": [0, 0.18, 5.0, 94, 1300, 9800, 1600], "C left in broken ligands by its first dose": [0, 0.096, 0.3, 2.7, 4.6, 4.5, 4.4], "at_125_°C_where_the_cycles_give_no_growth": {"left_on_each_nm2": {"O*": 14, "H*": 12, "Mo(CO)4*": 2.1, "Mo(CO)3*": 0.16}, "most_limiting_step": "CO* → CO(g), in the dose and purge of Mo(CO)6. Its barrier on the bare face is 2.17 eV. Made ten times faster both ways, it raises the growth a few cycles later from 0.026 to 0.21, the most of 4 tried that pile up no residue. Over the last 20 of 200 more cycles the mean growth is 0.21 with that haste, and 0.026 without."}}, "optB88-vdW": {"°C": [100, 150, 200, 250, 300, 350, 400], "Mo in a cycle": [0.17, 6.2, 180, 3100, 31000, 130000, 73000], "Mo from the precursor alone, with no sink for its carbon": [0.1, 6.4, 170, 2700, 240, 1300, 2600], "Mo from the precursor alone, if its residues can form solids, and its carbon graphite, with no barrier": [0.1, 6.8, 180, 3000, 100, 32, 11], "C left in broken ligands by its first dose": [0, 0.42, 4.6, 4.6, 4.5, 7.0, 7.1], "at_75_°C_where_the_cycles_give_no_growth": {"left_on_each_nm2": {"O*": 14, "H*": 7.2, "Mo(CO)4*": 2.2, "C*": 0.27}, "most_limiting_step": "CO* → CO(g), in the dose and purge of Mo(CO)6. Its barrier on the bare face is 1.91 eV. Made ten times faster both ways, it raises the growth a few cycles later from 0.015 to 0.054, the most of 4 tried that pile up no residue. Over the last 20 of 200 more cycles the mean growth is 0.054 with that haste, and 0.015 without."}}, "RPBE": {"°C": [100, 150, 200, 250, 300, 350, 400], "Mo in a cycle": [98, 2100, 24000, 10000, 14000, 36000, 37000], "Mo from the precursor alone, with no sink for its carbon": [84, 1900, 130, 87, 83, 51, 91], "Mo from the precursor alone, if its residues can form solids, and its carbon graphite, with no barrier": [88, 1900, 140, 45, 22, 12, 7.6], "still_changing_in_the_last_cycle": "225 °C", "C left in broken ligands by its first dose": [0.14, 2.7, 2.3, 3.9, 3.9, 3.6, 3.5]}, "rev-vdW-DF2, if every adsorbate crowds every other": {"50 to 75 °C": "no growth of Mo, with solid MoC favoured", "100 °C": "no growth of Mo", "125 to 175 °C": "no growth of Mo, with solid MoO2 favoured", "200 to 225 °C": "no growth of Mo, with solid C favoured", "250 °C": "no growth of Mo, with solid MoO2 favoured", "275 to 300 °C": "no growth of Mo, with solid MoO2 favoured; the precursor by itself deposits more if its residues can form Mo2C", "325 to 650 °C": "no growth of Mo, with solid MoO2 favoured"}}, "one_simulated_cycle": {"about": "Cycle 100 of rev-vdW-DF2's simulation at 125 °C, on each nm². Only the largest amounts are given.", "doses": [{"dose": "Mo(CO)6", "gases_given_off_less_taken_up": {"CO(g)": 1.6, "Mo(CO)6(g)": -0.31}, "left_after_its_purge": {"O*": 14, "C*": 4.2, "Mo(CO)4*": 1.3, "H*": 0.93, "C2*": 0.68}}, {"dose": "H2O", "gases_given_off_less_taken_up": {"CO(g)": 0.3}, "left_after_its_purge": {"O*": 14, "C*": 4.2, "Mo(CO)4*": 1.2, "H*": 0.92, "C2*": 0.68}}]}, "simulated_window_up_to_400_°C": {"rev-vdW-DF2": "none", "r²SCAN+rVV10": "none", "optB88-vdW": "none", "RPBE": "none", "agreement": "No functional has one.", "rev-vdW-DF2, if every adsorbate crowds every other": "none"}}